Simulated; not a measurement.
{"formula": "MgTi14O25", "space_group": "C2/c", "property": "Bader charges", "method": {"name": "r²SCAN+U (U = 1.4 eV on Ti), with Bader's analysis of the density", "program": "our DFT code", "known_error": "In our tests on over 100 crystals, our DFT code's and VASP's mean charges of an element differed by 0.01 e in the median, and by about 0.3 e at most, in perchlorates, where our DFT code's match a calculation with all the electrons."}, "notes": ["Sites are numbered by element in the order of the structure's list, and are given only where an element's atoms differ by 0.05 e or more.", "A Bader charge is not an oxidation state: in a salt it's usually smaller, and in an alloy it also counts how the atoms share the space.", "Our own script averages the atoms' charges, and gives any maximum of the density on a bond between two like atoms of a non-metal or metalloid to those atoms.", "The remaining notes are on the crystal's structure and ground state.", "r²SCAN+U can choose the wrong magnetic order, or give one to a crystal that really has none.", "A U can give moments to a compound with one d electron that really has none, as it does the metal SrVO₃, and VO₂, whose ions really pair."], "caution": "The crystal's structure or ground state is in some doubt; see the notes after the results.", "values": {"mean_charges_e": {"Mg": 1.77, "Ti": 2.2, "O": -1.3}, "charges_of_unlike_sites_e": {"Ti1": 2.07, "Ti2": 2.36, "Ti3": 2.06, "Ti4": 2.37, "Ti5": 2.34, "Ti6": 2.09, "Ti7": 2.1, "O1": -1.35, "O2": -1.3, "O3": -1.28, "O4": -1.25, "O5": -1.34, "O6": -1.39, "O7": -1.34, "O8": -1.23, "O9": -1.22, "O10": -1.32, "O11": -1.36, "O12": -1.3, "O13": -1.27}, "mean_basin_volumes_Å3": {"Mg": 4.8, "Ti": 7.8, "O": 14.2}}, "structure": {"cell": {"a": 19.001, "b": 9.856, "c": 12.589, "beta": 127.11}, "sites": [["Mg", "4e", 0, 0.1901, 0.25], ["Ti", "8f", 0.0238, 0.3626, 0.0614], ["Ti", "8f", 0.0765, 0.1348, 0.9388], ["Ti", "8f", 0.0972, 0.3061, 0.7444], ["Ti", "8f", 0.1252, 0.1358, 0.5624], ["Ti", "8f", 0.1712, 0.3649, 0.4317], ["Ti", "8f", 0.2, 0.1946, 0.2544], ["Ti", "8f", 0.2252, 0.3638, 0.0644], ["O", "4e", 0, 0.7804, 0.25], ["O", "8f", 0.0283, 0.1767, 0.5708], ["O", "8f", 0.0469, 0.4485, 0.6219], ["O", "8f", 0.0578, 0.0443, 0.39], ["O", "8f", 0.0767, 0.3068, 0.4403], ["O", "8f", 0.1028, 0.2706, 0.2586], ["O", "8f", 0.1255, 0.3032, 0.0701], ["O", "8f", 0.1485, 0.0449, 0.1173], ["O", "8f", 0.1507, 0.4586, 0.8828], ["O", "8f", 0.1702, 0.192, 0.9323], ["O", "8f", 0.1989, 0.2256, 0.7458], ["O", "8f", 0.2277, 0.1858, 0.5682], ["O", "8f", 0.2457, 0.4495, 0.6136]], "relaxed_in": "r²SCAN+U (U = 1.4 eV on Ti)", "starting_structure": "a calculated one from the Materials Project"}, "ground_state": {"method": "r²SCAN+U", "program": "our DFT code", "energy_above_hull_meV_per_atom": 3, "magnetic_order": "antiferromagnetic", "kind_of_order_is_decided_in_this_method": false}, "notes_on_the_results": {"notes": ["The remaining notes are on the crystal's structure and ground state.", "The magnetic order is undecided, since the lowest states are too close to rank with confidence."]}, "run_times": {"this_property": ["Our DFT code, r²SCAN+U single point with Bader charges (80 atoms, 48 k-points, spin-polarised): 13 min on 16 vCPUs (AMD EPYC)."]}}